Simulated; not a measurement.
{"formula": "Sr4CaTa3O12", "space_group": "Im-3m", "property": "electric field gradients and quadrupole couplings", "method": {"name": "r²SCAN", "program": "dft", "known_error": "In our tests on 74 crystals, 83 quadrupole couplings of various elements lay typically 10% from the measured ones, and within 25% four times in five, though small ones can be far off."}, "notes": ["The gradients are for atoms at rest. Vzz is the tensor's principal value of largest size. A coupling is the size of eQVzz/h, for the isotope's tabulated quadrupole moment Q (Stone, IAEA, INDC(NDS)-0833, 2021). A site's number counts its element's sites in the structure's order.", "Spin–orbit coupling is left out, which can move the gradients at and beside Ta. In our tests it moved some heavy elements' by next to nothing, and Bi's in Bi₂Se₃ by over half."], "caution": "Some of these results are doubtful; see the notes after them.", "structure": {"cell": {"a": 8.185}, "sites": [["Sr", "8c", 0.25, 0.25, 0.25], ["Ca", "2a", 0, 0, 0], ["Ta", "6b", 0, 0.5, 0.5], ["O", "12d", 0.25, 0, 0.5], ["O", "12e", 0.266, 0, 0]], "relaxed_in": "r²SCAN", "starting_structure": "a calculated one from the Alexandria database"}, "values": {"sites": {"Sr": {"Vzz_1e21_V_per_m2": -0.48, "asymmetry": 0.0, "isotope": "87Sr", "quadrupole_coupling_size_MHz": 3.52, "highest_NQR_line_MHz": 0.587}, "Ca": {"Vzz_1e21_V_per_m2": 0.0}, "Ta": {"Vzz_1e21_V_per_m2": -54.2, "asymmetry": 0.0, "isotope": "181Ta", "quadrupole_coupling_size_MHz": 4156, "highest_NQR_line_MHz": 891}, "O1": {"Vzz_1e21_V_per_m2": 2.05, "asymmetry": 0.0, "Vzz_axis": "along ⟨100⟩ (towards a neighbouring Ta)", "isotope": "17O", "quadrupole_coupling_size_MHz": 1.27, "highest_NQR_line_MHz": 0.38}, "O2": {"Vzz_1e21_V_per_m2": -4.73, "asymmetry": 0.0, "Vzz_axis": "along ⟨100⟩ (towards a neighbouring Ta)", "isotope": "17O", "quadrupole_coupling_size_MHz": 2.93, "highest_NQR_line_MHz": 0.879}}}, "ground_state": {"method": "r²SCAN", "program": "dft", "energy_above_hull_meV_per_atom": 95, "magnetic_order": "none"}, "notes_on_the_results": {"notes": ["By Löwdin's projections, O1's p orbital along the axis of Vzz holds 1.62 electrons, and the two across it 1.69 each on average; O2's p orbital along the axis of Vzz holds 1.69 electrons, and the two across it 1.64 each on average. These counts move charge from anions to cations, so they compare only between sites with like neighbours, and to about 0.03 electron. In our tests an imbalance of under 0.2 electron followed the gradient poorly.", "At Sr and Ta, a coarser mesh of k-points may change the gradient by up to a quarter, or by 0.04 × 10²¹ V/m² where it is small.", "The remaining notes are on the crystal's structure and ground state.", "The ground state's Fermi level lies about 0.4 eV above a gap of about 3.7 eV, with 1 electron between them for every 20 atoms. A functional without exact exchange, or a high symmetry, can spread out a carrier that the real crystal traps."]}, "run_times": {"this_property": ["r²SCAN single point with electric field gradients (20 atoms, 9×9×9 k-mesh): 8 s on 16 vCPUs (Intel Xeon).", "r²SCAN single point with electric field gradients (20 atoms, 7×7×7 k-mesh): 8 s on 4 vCPUs (AMD EPYC).", "r²SCAN single point (20 atoms, 7×7×7 k-mesh): 26 s on 4 vCPUs (Intel Xeon).", "Together these used 4.4 vCPU-minutes."]}}